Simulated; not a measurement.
{"formula": "Rb2ReBr2Cl4", "space_group": "I4/mmm", "property": "Bader charges", "method": {"name": "r²SCAN+rVV10, with Bader's analysis of the density", "program": "our DFT code", "known_error": "In our tests on over 100 crystals, our DFT code's and VASP's mean charges of an element differed by 0.01 e in the median, and by about 0.3 e at most, in perchlorates, where our DFT code's match a calculation with all the electrons."}, "notes": ["A Bader charge is not an oxidation state: in a salt it's usually smaller, and in an alloy it also counts how the atoms share the space.", "Our own script averages the atoms' charges, and gives any maximum of the density on a bond between two like atoms of a non-metal or metalloid to those atoms.", "The values leave out spin–orbit coupling.", "The remaining notes are on the crystal's structure and ground state.", "Without a U, the gap in r²SCAN+rVV10 of a compound with moments on an open d shell can be several times too narrow.", "With spin–orbit coupling a gap in r²SCAN+rVV10 is usually too narrow, so it needn't be nearer the real one than the gap without.", "The magnetic orders were compared without spin–orbit coupling, which is strong on Re, and can change which is lowest.", "r²SCAN+rVV10 can choose the wrong magnetic order, or give one to a crystal that really has none."], "structure": {"cell": {"a": 7.136, "c": 10.05}, "sites": [["Rb", "4d", 0, 0.5, 0.25], ["Re", "2a", 0, 0, 0], ["Br", "4e", 0, 0, 0.2505], ["Cl", "8h", 0.2342, 0.2342, 0]], "relaxed_in": "r²SCAN+rVV10", "starting_structure": "a calculated one from the Alexandria database"}, "values": {"mean_charges_e": {"Rb": 0.87, "Re": 1.71, "Br": -0.52, "Cl": -0.6}, "mean_basin_volumes_Å3": {"Rb": 27.3, "Re": 13.8, "Br": 34.2, "Cl": 29.8}}, "ground_state": {"method": "r²SCAN+rVV10", "program": "our DFT code", "energy_above_hull_meV_per_atom": 4, "magnetic_order": "antiferromagnetic"}, "run_times": {"this_property": ["Our DFT code, r²SCAN+rVV10 single point with Bader charges (18 atoms, 72 k-points, spin-polarised): 11 s on 16 vCPUs (AMD EPYC)."]}}